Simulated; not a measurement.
{"material": "amorphous Ta₅₉Ge₂₁Hf₂₀ oxide", "family": "optical oxide films and glasses", "design": {"base": "Ta", "second": "Hf", "second_percent": 20, "third": "Ge", "third_percent": 21, "fourth": null, "fourth_percent": 0}, "nominal_atomic_percent": {"Ge": 6.37, "Hf": 6.07, "O": 69.65, "Ta": 17.91}, "method": "One cell of this glass, which learned potentials quenched from the melt and DFT then relaxed. One cell's values scatter about the glass's. Springs kept the hot anions from pairing. So fast a quench leaves more disorder than a real glass has, and the composition may really crystallise or unmix. VASP then calculated the cells in r²SCAN+rVV10 at one k-point, without spin. A cell counts as relaxed if no force is over 0.15 eV/Å. A learned potential proposes how the ions follow a strain or a field, and directions in which it slides are pinned. That can leave one cell's modulus a fifth too high. The moduli are Voigt's averages, an upper bound. Neighbours are counted within 1.32 times the cation's usual distance to its three nearest anions, and their means are over the cations. The mean bond length averages each kind of bond's median. The formation energy is from the elements' crystals and molecules, whose runs had their own cutoff and k-meshes, with no correction. The electrons' responses are plain r²SCAN's. The spectrum is of independent electrons on a finer mesh, with the empty bands raised by HSE06's shift. Tauc's line is fitted where α is 30,000 to 200,000 per cm, and no gap is given where it ends well below the cells' lowest transitions. The index is at 633 nm, from ε∞ in a finite field, with that spectrum's dispersion.", "check_against_measurements": {"summary": "Against measurements on dense films and bulk glasses of oxides and oxynitrides, this method's mean error, and its root-mean-square error in a change, were: density 1% low and 5% (45 cases); Young's modulus 18% low and 21% (29 cases); index 1% high and 3% (34 cases); dielectric constant κ 3% low and 37% (76 cases); Tauc gap 13% low and 23% (31 cases, and 1 with no value). Over amorphous materials of all sorts, they were 1% high and 2% for 50 bond lengths, and 1% high and 13% for 53 coordination numbers. No formation energy or thermal conductivity was compared.", "properties": {"density": {"bar": "met", "least_change_taken_as_resolved": "12%"}, "Young's modulus": {"bar": "missed, with an error in a change of 21% (23% among films), against a bar of 11% and 64% for predicting no change", "least_change_taken_as_resolved": "26%"}, "refractive index": {"bar": "missed, with an error in a change of 4.1% among films, against a bar of 3.5% and 19% for predicting no change", "least_change_taken_as_resolved": "7%"}, "dielectric constant κ": {"bar": "missed, with an error in a change of 37% (45% among films), against a bar of 15% and 90% for predicting no change", "least_change_taken_as_resolved": "57%"}, "Tauc gap": {"bar": "missed, with an error in a change of 23%, against a bar of 9% and 39% for predicting no change", "least_change_taken_as_resolved": "26%"}, "mean bond length": {"bar": "missed, with an error in a change of 2.7% among films, against a bar of 2% and 22% for predicting no change", "least_change_taken_as_resolved": "4%"}, "mean coordination number": {"bar": "missed, with an error in a change of 13% (15% among films), against a bar of 10% and 69% for predicting no change", "least_change_taken_as_resolved": "17%"}}}, "atoms_in_the_cell": {"Ge": 7, "Hf": 6, "O": 71, "Ta": 18}, "density_g_per_cm3": 6.661, "youngs_modulus_gpa": 71.578, "mean_coordination": 5.323, "mean_bond_length_angstrom": 1.948, "formation_energy_ev_per_atom": -2.844, "static_dielectric_constant": 14.314, "refractive_index": 1.946, "tauc_gap_ev": 4.929, "bulk_modulus_gpa": 47.803, "shear_modulus_gpa": 28.621, "electronic_dielectric_constant": 3.657, "hse06_gap_between_levels_at_gamma_ev": 4.943, "failures": [], "structure_from_the_learned_potential": {"cubic_cell_side_angstrom": 11.551, "positions_angstrom": {"Ge": [[5.945, 11.146, 7.511], [10.167, 0.196, 8.157], [2.085, 5.33, 5.175], [1.72, 0.929, 8.962], [4.514, 1.053, 5.201], [0.977, 3.276, 7.244], [6.403, 4.073, 8.335]], "Hf": [[6.017, 2.298, 11.408], [8.492, 6.587, 7.218], [1.825, 2.123, 3.963], [9.22, 2.991, 6.518], [8.211, 5.387, 3.914], [1.445, 10.176, 11.16]], "O": [[9.758, 7.787, 10.866], [4.958, 4.649, 7.487], [9.759, 1.011, 9.639], [8.516, 8.076, 5.928], [1.993, 4.753, 6.913], [5.285, 0.381, 11.168], [2.542, 5.284, 9.372], [2.865, 9.427, 0.777], [5.475, 7.512, 2.206], [4.881, 8.379, 4.93], [8.216, 7.991, 8.908], [2.272, 6.726, 0.366], [8.823, 10.482, 11.159], [6.898, 10.392, 6.253], [0.481, 7.179, 2.624], [0.367, 0.182, 8.142], [6.425, 7.525, 7.278], [7.28, 3.542, 3.947], [9.178, 1.438, 1.793], [0.942, 6.648, 5.359], [1.706, 0.674, 10.756], [10.852, 3.683, 7.414], [3.012, 0.003, 8.311], [2.104, 9.376, 3.321], [11.042, 11.095, 0.53], [4.475, 5.233, 0.349], [5.096, 0.98, 6.841], [6.677, 9.819, 0.964], [3.103, 6.91, 3.027], [4.709, 6.667, 9.215], [1.83, 9.911, 6.399], [7.67, 1.159, 11.292], [3.734, 5.888, 5.47], [9.138, 8.766, 1.905], [3.014, 7.643, 7.484], [9.729, 6.676, 4.126], [3.072, 3.017, 11.214], [1.647, 2.658, 8.746], [11.157, 2.119, 0.057], [7.455, 3.053, 7.437], [5.797, 3.259, 9.73], [0.446, 8.863, 0.918], [7.148, 9.198, 3.801], [5.31, 2.382, 1.741], [0.603, 0.44, 3.969], [9.807, 2.631, 4.641], [7.329, 5.563, 8.698], [6.846, 11.443, 8.939], [1.237, 4.285, 0.64], [6.971, 4.049, 0.656], [2.486, 1.67, 2.015], [3.025, 0.275, 4.729], [3.949, 2.709, 4.588], [1.716, 4.197, 3.99], [5.277, 4.96, 2.951], [6.061, 9.19, 10.019], [9.706, 10.066, 8.03], [10.392, 7.106, 7.866], [6.678, 6.803, 11.223], [2.336, 9.339, 9.6], [9.49, 1.066, 6.86], [7.685, 6.458, 2.161], [11.355, 9.508, 10.061], [5.892, 1.165, 4.149], [1.315, 2.243, 5.929], [4.794, 9.802, 7.623], [6.631, 6.55, 4.644], [8.701, 5.039, 5.961], [9.444, 4.428, 2.52], [0.319, 2.647, 2.507], [11.315, 9.387, 4.648]], "Ta": [[2.108, 7.996, 1.766], [11.303, 7.548, 4.232], [2.732, 4.975, 11.234], [6.397, 7.453, 9.458], [10.163, 9.226, 0.429], [9.743, 0.865, 11.531], [7.195, 8.482, 2.151], [6.183, 5.617, 1.114], [6.749, 10.868, 10.833], [10.058, 8.511, 9.038], [2.949, 9.596, 7.873], [10.043, 2.743, 2.83], [5.585, 2.979, 3.428], [3.561, 5.887, 7.879], [4.756, 6.776, 3.971], [1.502, 2.369, 0.62], [1.4, 10.461, 4.604], [6.726, 8.601, 5.693]]}}, "structure_relaxed_by_dft": {"cubic_cell_side_angstrom": 11.418, "positions_angstrom": {"Ge": [[5.955, 11.121, 7.441], [9.919, 0.276, 8.051], [2.018, 5.418, 5.057], [1.604, 1.008, 8.809], [4.42, 0.969, 5.218], [0.877, 3.302, 7.093], [6.335, 3.969, 8.171]], "Hf": [[5.494, 2.292, 11.24], [8.462, 6.46, 7.168], [1.827, 2.118, 3.921], [8.979, 2.88, 6.075], [7.964, 5.205, 3.844], [1.491, 10.107, 11.096]], "O": [[9.681, 7.708, 10.798], [4.942, 4.608, 7.265], [9.58, 1.14, 9.54], [8.524, 8.002, 5.904], [1.88, 4.8, 6.796], [4.963, 0.323, 10.975], [2.545, 5.151, 9.208], [2.895, 9.31, 0.868], [5.417, 7.434, 2.256], [4.83, 8.399, 4.893], [8.157, 7.867, 8.838], [2.253, 6.652, 0.323], [8.688, 10.36, 11.028], [6.971, 10.363, 6.237], [0.433, 7.02, 2.538], [0.258, 0.235, 8.032], [6.354, 7.474, 7.216], [7.416, 3.208, 4.373], [8.92, 1.253, 1.868], [0.816, 6.679, 5.248], [1.607, 0.767, 10.638], [10.6, 3.602, 7.065], [2.931, 0.115, 8.184], [2.029, 9.168, 3.393], [10.898, 11.019, 0.475], [4.438, 5.219, 0.543], [5.062, 1.096, 6.836], [6.577, 9.694, 0.961], [3.054, 6.693, 3.059], [4.667, 6.493, 9.138], [1.672, 9.815, 6.393], [7.359, 1.126, 11.208], [3.676, 5.915, 5.466], [9.123, 8.724, 2.002], [3.023, 7.622, 7.428], [9.513, 6.482, 3.98], [3.301, 2.955, 11.251], [1.465, 2.739, 8.675], [10.803, 2.161, 0.362], [7.378, 2.939, 7.291], [5.588, 3.139, 9.488], [0.494, 8.82, 0.978], [7.105, 9.128, 3.787], [5.511, 2.259, 1.845], [0.581, 0.466, 3.838], [10.032, 2.545, 4.338], [7.258, 5.452, 8.597], [6.837, 11.373, 8.878], [1.217, 4.182, 0.344], [6.832, 3.922, 0.358], [2.546, 1.539, 1.97], [2.954, 0.224, 4.693], [4.009, 2.646, 4.522], [1.761, 4.179, 3.949], [5.788, 4.77, 3.014], [5.909, 9.104, 9.846], [9.538, 9.983, 8.018], [10.349, 6.992, 7.803], [6.661, 6.782, 11.123], [2.46, 9.325, 9.564], [9.278, 1.011, 6.656], [7.667, 6.428, 2.096], [11.335, 9.371, 9.959], [5.85, 0.907, 4.201], [1.457, 2.19, 5.911], [4.746, 9.814, 7.401], [6.584, 6.55, 4.693], [8.586, 4.988, 5.843], [9.055, 4.206, 2.364], [0.527, 2.756, 2.394], [11.012, 9.336, 4.546]], "Ta": [[2.108, 7.86, 1.809], [11.006, 7.489, 4.08], [2.776, 4.949, 11.057], [6.324, 7.36, 9.345], [10.082, 9.166, 0.466], [9.415, 0.841, 11.411], [7.169, 8.381, 2.142], [6.234, 5.47, 1.055], [6.524, 10.778, 10.739], [9.992, 8.413, 8.959], [2.925, 9.559, 7.784], [10.015, 2.654, 2.502], [5.742, 2.746, 3.564], [3.541, 5.821, 7.701], [4.771, 6.806, 3.995], [1.502, 2.291, 0.646], [1.258, 10.332, 4.583], [6.749, 8.578, 5.677]]}}, "run_times": ["melt and quench on the learned potential PET-MAD-S 1.6 (with VASP's single points, to correct its pressure), 6 runs (99 to 102 atoms): 6,813 to 9,358 s each on 4 vCPUs (AMD EPYC).", "r²SCAN+rVV10 relaxation in VASP, 6 runs (99 to 102 atoms): 675 to 2,355 s each on 16 vCPUs (AMD EPYC, Intel Xeon).", "r²SCAN response to a field in VASP, 4 runs (99 to 102 atoms): 1,141 to 3,277 s each on 16 vCPUs (AMD EPYC, Intel Xeon).", "r²SCAN+rVV10 force constants in VASP, 4 runs (99 to 102 atoms): 903 to 1,805 s each on 16 vCPUs (AMD EPYC, Intel Xeon).", "r²SCAN+rVV10 elastic constants in VASP, 6 runs (99 to 102 atoms): 1,843 to 3,317 s each on 16 vCPUs (AMD EPYC).", "HSE06 levels in VASP, 4 runs (99 to 102 atoms): 242 to 320 s each on 16 vCPUs (AMD EPYC, Intel Xeon).", "r²SCAN optical spectrum in VASP, 4 runs (99 to 102 atoms): 569 to 1,512 s each on 16 vCPUs (AMD EPYC, Intel Xeon).", "r²SCAN response to a field in VASP (again, by damped steps, as the Born charges had missed their sum rule) (102 atoms): 4,341 s on 16 vCPUs (AMD EPYC)."]}